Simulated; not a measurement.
{"title": "Diffusion of Si through Ir, by vacancies", "series": ["Guests in Ir, on the host's site", "Si in elemental metals, on the host's site"], "method": "Plane-wave PAW DFT in our DFT code, in a neutral periodic cell of the ideal crystal, of fixed size, at 0 K, with no zero-point energy or spin–orbit coupling. The learned potential PET-OMat-S 1.0 proposed starting structures, and gives none of the values. r²SCAN relaxed them with quicker settings: a 2×2×2 k-mesh, a smearing of 0.2 eV, coarser grids, larger cores for a host's late metals, and plane waves that fade out around 390 eV. r²SCAN's energies are single points at those structures, on a 6×6×6 mesh (interpolated from a coarser one) with that cutoff at 570 eV and a search for lower electronic and magnetic states, and are extrapolated from a smearing of 0.1 eV to none. PBEsol, RPBE and optB86b-vdW gave single points on the coarse mesh, with spin only where r²SCAN has moments and with those structures stretched to each one's own lattice, and take r²SCAN's correction for the mesh.", "search": "The potential found 3 forms and tried 20 paths between them. r²SCAN then made 4 relaxations, screened the saddles that could matter by single points, and made 2 climbing-image elastic bands, from bent starts. No saddle's vibrations were calculated. The search allows one vacancy, within 4.9 Å of the guest, and at most one host atom on a wrong site, so it leaves out clusters of vacancies. This is diffusion through the perfect lattice, while in a real film grain boundaries are often much faster.", "definitions": "The migration barrier is the highest saddle of the lowest path found on which the guest can travel without end, over the defect's lowest form. The pair has to travel as a whole, so the vacancy must also get round the guest, or leave it and come back. A binding energy is positive where the two attract. The activation energies are the highest saddle over the lone guest on its site, with and without the cost of making the vacancy, and hold at low temperature while few guests are paired. But where a vacancy costs less than the binding energy, most guests on these sites are paired in equilibrium, so the one with equilibrium vacancies counts from the pair, and equals the migration barrier. Clusters aren't allowed for. A guest that prefers another sort of site has to pay that difference too. A removed host atom joins the host. A relaxation volume is by how much the defect would swell a free crystal, and directions are on the conventional cell's three axes.", "known_errors": "Against measurements, the main method's activation energies were 7% off on average (0.23 eV, and at worst 32% too low, for Pt in Pt) for self-diffusion in 9 metals, and 6% off on average (0.22 eV, and at worst 17% too high, for Al in Zr) for 14 solutes in Ni, W, Ti and Zr. Differences between guests in one host were off by 0.28 eV, which is 74% of their mean size, and 10 of the 11 over 0.3 eV had the right sign. That misses our mark for the differences. The barrier wasn't checked apart from the other terms. In tests, a final mesh 1.6 times as dense moved 9 barriers by 0.01 eV on average (0.4% of their size, and 0.03 eV at most), and 21 vacancies' formation energies by 0.03 eV on average (1.4% of their size, and 0.13 eV at most). Cells of twice the size moved 14 barriers by 0.09 eV on average (3.0% of their size, and 0.39 eV at most), and 12 vacancies' formation energies by 0.07 eV on average (2.3% of their size, and 0.29 eV at most). VASP in our DFT code's place moved 7 barriers by 0.01 eV on average (0.3% of their size, and 0.02 eV at most), and 4 vacancies' formation energies by 0.01 eV on average (0.3% of their size, and 0.02 eV at most). The search can miss a lower path or form. Of 53 routes that a test searched again, twice as hard and with other potentials, 4 ended with a saddle or a resting form over 0.1 eV lower, and 2 with one that much higher, by up to 23% of the barrier. Binding energies are less sure in proportion. The denser mesh moved 7 of them by 0.03 eV on average (9% of their size, and 0.06 eV at most), and the larger cells moved 10 by 0.04 eV (10%, and 0.14 eV at most).", "host": {"name": "Ir", "structure": "face-centred cubic", "space_group": "Fm-3m (225)", "r²SCAN lattice constants, Å": [3.845, 3.845, 3.845], "r²SCAN bulk modulus, GPa": 377, "supercell": "108 sites, at least 11.53 Å from their images"}, "values": {"migration barrier, eV": {"r²SCAN": 1.7, "PBEsol": 1.89, "RPBE": 1.56, "optB86b-vdW": 1.68}, "vacancy's formation energy, eV": {"r²SCAN": 1.66, "PBEsol": 1.84, "RPBE": 1.48, "optB86b-vdW": 1.75}, "activation energy with equilibrium vacancies, eV": {"r²SCAN": 3.2, "PBEsol": 3.6, "RPBE": 2.89, "optB86b-vdW": 3.26}, "binding energy of the lowest pair, eV": {"r²SCAN": 0.15, "PBEsol": 0.13, "RPBE": 0.14, "optB86b-vdW": 0.17}, "activation energy at a fixed concentration of vacancies, eV": {"r²SCAN": 1.55, "PBEsol": 1.76, "RPBE": 1.41, "optB86b-vdW": 1.51}, "r²SCAN binding energy of a pair 4.71 Å apart, partly with the quicker settings, eV": -0.06, "the path's highest hop that moves the guest": {"in which": "the guest moves 2.36 Å", "its top over the lowest pair, eV": {"r²SCAN": 0.09, "PBEsol": 0.2, "RPBE": 0.09, "optB86b-vdW": 0.09}}, "directions": "That barrier is for travel in all three dimensions.", "agreement": "r²SCAN, PBEsol, RPBE and optB86b-vdW put the migration barrier from 1.56 to 1.89 eV, a spread of 19% of r²SCAN's value."}, "rates": {"about": "Each is log₁₀ of a rate in s⁻¹, as ν exp(−E/kT) with that functional's energy. ν is 2.6 THz, the frequency in a sine-shaped well of the limiting hop's r²SCAN height, length and mass. That leaves out the entropy and the number of equivalent hops, which can add two or more decades, and an error of 0.1 eV is 0.75 decades at 400 °C.", "one pair's passages over the highest saddle": {"100 °C": {"r²SCAN": -10.5, "PBEsol": -13.1, "RPBE": -8.6, "optB86b-vdW": -10.3}, "400 °C": {"r²SCAN": -0.3, "PBEsol": -1.7, "RPBE": 0.8, "optB86b-vdW": -0.2}, "800 °C": {"r²SCAN": 4.4, "PBEsol": 3.6, "RPBE": 5.1, "optB86b-vdW": 4.5}}, "one guest atom's, with equilibrium vacancies": {"100 °C": {"r²SCAN": -30.8, "PBEsol": -36.2, "RPBE": -26.7, "optB86b-vdW": -31.7}, "400 °C": {"r²SCAN": -11.6, "PBEsol": -14.5, "RPBE": -9.2, "optB86b-vdW": -12.0}, "800 °C": {"r²SCAN": -2.6, "PBEsol": -4.5, "RPBE": -1.2, "optB86b-vdW": -2.9}}}, "the lowest form, in r²SCAN": {"form": "The guest is on a site of Ir, 0.18 Å from its centre. Empty site: Ir (2.5 Å from the guest).", "guest's nearest atoms' distances, Å": {"Ir": [2.59, 2.59, 2.59, 2.59, 2.7, 2.7, 2.79, 2.79, 2.79, 2.79, 2.87]}, "guest's Bader charge, e": 0.97, "guest's Bader volume, Å³": 10.6, "guest's moment, μB": 0.0, "relaxation volume, Å³": -6.8, "atoms around the guest (x y z from it, Å)": "Ir -1.78 0.10 1.88; Ir 0.10 -1.78 -1.88; Ir -1.78 0.10 -1.88; Ir 0.10 -1.78 1.89; Ir 2.02 -1.79 0.00; Ir -1.79 2.02 0.00; Ir 0.13 2.04 -1.91; Ir 2.04 0.13 1.91; Ir 0.13 2.04 1.91; Ir 2.04 0.13 -1.91; Ir 2.03 2.03 0.00"}, "the highest saddle, in r²SCAN": {"on a hop in which": "an atom of Ir moves 2.63 Å", "that atom's nearest atoms' distances, Å": {"Si": [2.28], "Ir": [2.47, 2.53, 2.7, 2.7, 2.8]}, "guest's nearest atoms' distances, Å": {"Ir": [2.28, 2.42, 2.42, 2.54, 2.54, 2.6, 2.71, 2.72, 2.93, 2.95, 2.95]}, "guest's Bader charge, e": 1.57, "guest's Bader volume, Å³": 7.5, "guest's moment, μB": 0.0, "relaxation volume, Å³": -3.8, "atoms around the guest (x y z from it, Å)": "Ir -0.78 -1.99 -0.78; Ir -0.09 1.56 1.85; Ir 1.86 1.56 -0.09; Ir -2.02 1.54 -0.09; Ir -0.09 1.54 -2.02; Ir 1.82 -0.39 1.81; Ir -2.00 -0.43 1.77; Ir 1.78 -0.42 -2.01; Ir -2.06 -0.31 -2.06; Ir 1.81 -2.34 -0.10; Ir -0.10 -2.34 1.80; Ir -0.09 3.48 -0.09"}, "path": {"about": "Energies here are r²SCAN's with the quicker settings, over form A, which is the lowest with the final ones. These hops can be repeated without end, and each round advances the guest by 1.36 Å along [0 1 1] on average.", "forms": {"A": {"energy, eV": 0.0, "form": "The guest is on a site of Ir, 0.18 Å from its centre. Empty site: Ir (2.5 Å from the guest)."}}, "hops": [{"from": "A", "to": "A", "in which": "an atom of Ir moves 2.63 Å", "top, eV": 1.83}, {"from": "A", "to": "A", "in which": "the guest moves 2.36 Å", "top, eV": 0.17}]}, "run_times": ["r²SCAN relaxation of the perfect supercell, in our DFT code (108 atoms): 62 s on 16 vCPUs (AMD EPYC).", "r²SCAN single points at the full cutoff, on the fine mesh with a search for lower electronic states, and on the coarse mesh, in our DFT code, 6 runs (107 to 108 atoms): 1,034 to 1,770 s each on 16 vCPUs (AMD EPYC).", "single points in PBEsol, RPBE, optB86b-vdW, in our DFT code, 4 runs (107 to 108 atoms): 226 to 970 s each on 8 vCPUs (AMD EPYC).", "relaxations of a reference crystal or molecule in each functional, in our DFT code, 4 runs (1 to 8 atoms): 8 to 31 s each on 8 vCPUs (AMD EPYC).", "a search for forms and paths with the learned potential PET-OMat-S 1.0, which only proposes structures (107 atoms): 419 s on 8 vCPUs (AMD EPYC).", "a stretch of the search for the lowest path, which is many r²SCAN relaxations and elastic bands, in our DFT code (107 atoms): 901 s on 16 vCPUs (AMD EPYC).", "a search for single sites' forms with the learned potential PET-OMat-S 1.0, which only proposes structures, 2 runs (107 to 108 atoms): 73 to 83 s each on 4 vCPUs (AMD EPYC, Intel Xeon).", "r²SCAN relaxations of one site, in our DFT code, 2 runs (107 to 108 atoms): 82 to 104 s each on 8 vCPUs (AMD EPYC)."]}